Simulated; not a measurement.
{"material": "amorphous SiO₂/largely crystalline HfO₂ with an oxide layer of 75% Dy and 25% Al", "family": "dipole layers between amorphous silica and largely crystalline hafnia", "design": {"dopant": "Dy", "codopant": "Al", "share": 25}, "added_cations_1e14_per_cm2": {"Al": 1.81, "Dy": 5.44}, "method": "Learned potentials made this structure. NEP89 quenched the two films, and PET-MAD relaxed them, and then, with every mass set to 25 u, melted the middle of the stack at 5000 K, held it at 3200 K for 4.5 ps, cooled it to 1400 K in 9 ps and then to 100 K, and relaxed it. r²SCAN in our DFT code at 500 eV (PAW, Γ point, dipole correction) then relaxed it for up to 12 steps, towards 0.12 eV/Å. Atoms tagged 0 stayed where the potentials put them, and those tagged 2 moved as one body. The undoped stacks' and crystalline oxides' values were calculated beforehand in our DFT code, with the same PAW files. A threshold shift is the vacuum step of a blank, which is the same stack with a layer of HfO₂, less this stack's. The learned potential is poor for open 4f shells, so it melted Y in place of Dy, and only the DFT relaxation tells the two apart. There Dy is trivalent, with its 4f electrons held in the core, so their levels are left out of the gap.", "check_against_measurements": "This method missed its check: for six elements, differences between mean shifts were 0.32 V off, where 0.25 was allowed and predicting no change gives 0.44. That supports a large change's direction, and not its size. The other quantities are unchecked. Measured with Al alone, in other stacks: +40 mV for each 10¹⁴/cm² (Suarez-Segovia et al., IEEE Electron Device Letters), and +0.12 V for 0.56 nm of its oxide (Zheng et al., IEEE Transactions on Electron Devices, 2022). Measured with Dy alone, in other stacks: about −0.25 V from a 1 nm cap, of which an unknown share reached the interface (Van Elshocht et al., Journal of Vacuum Science and Technology B 27, 209, 2009).", "limits": "There is no silicon channel, gate metal or fixed charge, and the layer was put at the interface by hand. The potentials have no explicit long-range electrostatics. PET-MAD's energies favour large dipoles more than r²SCAN's do, so it probably exaggerates differences between layers. The slab's free faces can set its gap. The melt's height is fixed by an assumed volume for each oxide, which the added thickness mostly repeats.", "note": "This is one small glass. Its step scatters from glass to glass by 0.6 to 1.2 V, depending on the layer, so only the mean of many is a prediction. A state's shares are as our DFT code divides it among the atoms, and another division would give other shares.", "caution": "Some of these results are doubtful; see the notes after them.", "zero_of_the_shifts": "The blank only adds HfO₂ to HfO₂, which should shift nothing, yet its vacuum step lies 0.26 ± 0.05 V from that of the stack with no layer, for an unknown cause. So the zero of these shifts is unsure by about that much, and those from the blank were mostly more negative than the measured ones.", "threshold_shift_of_all_cells_V": {"mean": -0.287, "standard_error": 0.082, "cells": 128, "mean_from_the_stack_with_no_layer": -0.023}, "r2SCAN": {"vacuum_step_hafnia_less_silica_eV": 0.112, "slab_gap_eV": 4.077, "highest_filled_state_shares": {"O": 0.95, "Si": 0.0, "Hf": 0.04, "Dy": 0.0, "Al": 0.0}, "lowest_empty_state_shares": {"O": 0.7, "Si": 0.27, "Hf": 0.0, "Dy": 0.02, "Al": 0.0}, "threshold_shift_V": -1.257, "largest_force_left_eV_per_angstrom": 0.057, "dopants": {"Al": {"effective_coordination_number": 3.97, "oxygen_bond_angstrom": 1.753, "share_of_its_oxygens_on_Si": 0.29, "share_of_its_oxygens_on_Hf": 0.57}, "Dy": {"effective_coordination_number": 5.47, "oxygen_bond_angstrom": 2.252, "share_of_its_oxygens_on_Si": 0.37, "share_of_its_oxygens_on_Hf": 0.59}}, "Si_O_Si_bridges": 43, "oxygens_on_one_Si": 9, "O_O_bonds": 0}, "structure_from_the_learned_potentials": {"cell_angstrom": [10.5, 10.5, 29.0], "elements": "O O O O O O O O O Si O O Si Si O Si Si Si O O O O O O O Si O O O O O Si O O O O O O O O O O Si Si Si O Si O O O Si O O O Si Si O O Si Si Si O Si O Si Si O O Si O Si Si O Hf O O Hf Hf Hf O O Hf Hf O O O O Hf O O O O Hf Hf Hf Hf Hf O O O O Hf Hf O O O Hf O Hf O O O Hf Hf O O Hf O O Hf O Hf O O O Hf Hf O O O O O O Hf O O O O O O O O O O O O Dy Dy O O O O O Dy O O O Al O O Dy Al Dy Dy", "tags": "01101110110101000101001000100111001000011100110111111101000100000100111121112212122111121122111111222112222212221121222222121221111122122212111111111111111111111111", "positions_angstrom": [[2.528, 2.356, 7.925], [2.659, 0.358, 15.339], [9.447, 1.355, 10.254], [9.384, 2.866, 5.652], [5.644, 3.188, 13.218], [8.881, 3.566, 11.981], [9.936, 7.255, 14.963], [5.701, 1.542, 8.31], [4.62, 9.697, 13.903], [2.846, 6.866, 9.826], [9.777, 0.232, 5.922], [2.534, 5.301, 10.021], [1.121, 2.605, 8.699], [0.737, 9.99, 12.436], [4.651, 5.591, 5.382], [5.046, 5.304, 8.537], [5.757, 1.38, 6.698], [9.638, 10.248, 9.953], [10.267, 6.33, 7.738], [1.517, 6.661, 13.664], [6.161, 8.542, 8.04], [0.676, 4.146, 8.542], [2.337, 9.697, 12.91], [8.3, 8.687, 6.37], [2.06, 7.514, 8.523], [2.782, 2.344, 6.306], [3.248, 7.846, 19.133], [6.246, 7.569, 5.597], [6.214, 5.723, 7.505], [8.42, 9.529, 10.72], [0.543, 10.008, 10.769], [9.76, 4.903, 11.571], [2.756, 3.814, 5.618], [6.211, 10.37, 6.223], [7.329, 2.621, 10.054], [10.495, 1.789, 7.858], [9.468, 9.701, 8.376], [2.093, 6.323, 6.213], [4.251, 1.66, 6.084], [5.69, 9.216, 10.576], [1.656, 2.633, 10.243], [7.064, 7.314, 10.383], [6.706, 8.83, 6.543], [8.045, 3.649, 6.239], [3.317, 0.17, 13.895], [3.02, 7.649, 11.162], [3.29, 5.213, 6.201], [7.121, 8.733, 12.881], [10.444, 8.603, 12.75], [4.624, 6.778, 9.311], [4.448, 2.643, 12.328], [5.399, 4.08, 9.456], [4.891, 1.982, 10.878], [0.805, 4.527, 11.773], [1.117, 7.121, 7.252], [8.359, 2.128, 11.188], [1.428, 1.684, 5.658], [7.371, 4.934, 5.41], [9.78, 4.975, 8.504], [2.113, 4.033, 10.984], [6.162, 5.963, 5.9], [6.855, 2.518, 6.262], [9.676, 9.382, 6.806], [8.59, 4.231, 7.679], [10.389, 1.69, 6.226], [5.864, 7.997, 9.509], [3.717, 4.89, 7.731], [0.492, 8.458, 6.56], [7.159, 8.749, 11.314], [9.366, 5.272, 10.04], [5.791, 2.489, 9.647], [10.476, 7.171, 13.46], [3.214, 8.915, 23.618], [4.954, 6.214, 16.079], [10.266, 2.525, 19.641], [3.335, 5.097, 15.84], [1.465, 2.514, 23.187], [1.466, 7.763, 23.185], [10.193, 4.009, 18.147], [6.717, 6.474, 23.554], [3.2, 0.106, 20.016], [3.214, 5.099, 22.087], [4.965, 7.762, 23.186], [1.166, 7.825, 17.637], [10.093, 4.813, 16.202], [1.571, 10.356, 17.926], [4.985, 5.241, 18.007], [10.219, 10.349, 22.086], [6.702, 2.553, 19.809], [8.414, 2.865, 17.921], [10.213, 3.664, 23.611], [4.964, 9.229, 21.798], [1.507, 1.332, 19.414], [4.876, 1.308, 19.423], [4.934, 6.631, 19.481], [10.238, 9.231, 18.166], [6.68, 3.932, 18.334], [6.658, 5.303, 19.96], [10.216, 6.475, 23.554], [3.217, 1.224, 23.56], [1.466, 3.978, 21.796], [6.626, 9.227, 18.182], [3.146, 9.044, 17.507], [8.468, 9.233, 21.794], [1.468, 1.252, 21.606], [8.469, 6.504, 21.6], [8.465, 2.512, 23.18], [10.216, 8.916, 23.611], [8.45, 1.484, 19.464], [6.712, 3.663, 23.607], [4.962, 1.25, 21.6], [6.716, 1.223, 23.551], [8.473, 6.755, 19.555], [1.482, 6.629, 19.469], [4.965, 6.501, 21.602], [8.226, 0.11, 17.873], [4.964, 2.513, 23.181], [8.465, 3.981, 21.792], [8.471, 1.253, 21.598], [10.215, 5.098, 22.085], [1.468, 6.5, 21.602], [6.716, 10.347, 22.085], [10.157, 0.018, 19.806], [3.215, 3.666, 23.613], [10.223, 7.83, 19.715], [6.714, 5.098, 22.085], [3.215, 10.348, 22.091], [10.235, 5.302, 19.907], [7.01, 9.475, 15.737], [8.47, 7.993, 17.785], [3.226, 5.448, 19.992], [6.679, 7.856, 19.684], [1.468, 9.227, 21.794], [8.467, 7.765, 23.182], [4.823, 10.253, 17.935], [3.215, 6.473, 23.557], [10.216, 1.224, 23.557], [4.963, 3.98, 21.791], [8.396, 5.346, 18.136], [6.716, 8.914, 23.611], [6.655, 5.061, 15.918], [3.136, 2.513, 19.47], [9.5, 6.113, 12.613], [1.476, 5.226, 18.016], [8.665, 1.583, 15.302], [5.416, 7.249, 14.392], [3.401, 7.72, 13.336], [7.603, 2.87, 13.977], [0.364, 0.738, 13.35], [1.165, 2.558, 17.445], [5.335, 7.701, 17.488], [10.026, 9.927, 16.199], [3.363, 3.821, 11.961], [1.398, 6.285, 15.975], [7.744, 1.389, 12.439], [3.177, 7.847, 15.862], [5.172, 2.625, 17.798], [6.142, 8.883, 14.315], [3.576, 1.543, 13.129], [6.659, 0.021, 19.868], [0.616, 1.158, 15.56], [8.377, 0.056, 16.059], [8.458, 6.27, 16.177], [3.224, 3.817, 17.758]]}, "structure_after_r2SCAN": {"cell_angstrom": [10.5, 10.5, 29.0], "elements": "O O O O O O O O O Si O O Si Si O Si Si Si O O O O O O O Si O O O O O Si O O O O O O O O O O Si Si Si O Si O O O Si O O O Si Si O O Si Si Si O Si O Si Si O O Si O Si Si O Hf O O Hf Hf Hf O O Hf Hf O O O O Hf O O O O Hf Hf Hf Hf Hf O O O O Hf Hf O O O Hf O Hf O O O Hf Hf O O Hf O O Hf O Hf O O O Hf Hf O O O O O O Hf O O O O O O O O O O O O Dy Dy O O O O O Dy O O O Al O O Dy Al Dy Dy", "tags": "01101110110101000101001000100111001000011100110111111101000100000100111121112212122111121122111111222112222212221121222222121221111122122212111111111111111111111111", "positions_angstrom": [[2.528, 2.356, 7.925], [2.389, 0.142, 15.214], [9.365, 1.268, 10.254], [9.384, 2.866, 5.652], [5.446, 2.892, 13.228], [8.788, 3.431, 11.963], [9.559, 6.855, 14.871], [5.701, 1.542, 8.31], [4.321, 9.379, 13.816], [2.8, 6.806, 9.819], [9.777, 0.232, 5.922], [2.513, 5.235, 10.057], [1.121, 2.605, 8.699], [0.48, 9.813, 12.409], [4.651, 5.591, 5.382], [5.046, 5.304, 8.537], [5.757, 1.38, 6.698], [9.526, 10.171, 9.957], [10.267, 6.33, 7.738], [1.126, 6.465, 13.482], [6.161, 8.542, 8.04], [0.676, 4.146, 8.542], [2.037, 9.459, 12.877], [8.3, 8.687, 6.37], [2.06, 7.514, 8.523], [2.782, 2.344, 6.306], [2.808, 7.149, 18.815], [6.246, 7.569, 5.597], [6.214, 5.723, 7.505], [8.281, 9.461, 10.69], [0.395, 9.804, 10.753], [9.597, 4.779, 11.527], [2.756, 3.814, 5.618], [6.211, 10.37, 6.223], [7.258, 2.571, 10.062], [10.495, 1.789, 7.858], [9.468, 9.701, 8.376], [2.093, 6.323, 6.213], [4.251, 1.66, 6.084], [5.6, 9.167, 10.555], [1.589, 2.574, 10.244], [6.974, 7.248, 10.335], [6.706, 8.83, 6.543], [8.045, 3.649, 6.239], [3.073, -0.071, 13.793], [2.949, 7.595, 11.138], [3.29, 5.213, 6.201], [6.939, 8.505, 12.855], [10.078, 8.507, 12.793], [4.571, 6.766, 9.273], [4.264, 2.434, 12.295], [5.387, 4.085, 9.461], [4.733, 1.947, 10.785], [0.662, 4.471, 11.717], [1.117, 7.121, 7.252], [8.259, 2.018, 11.196], [1.428, 1.684, 5.658], [7.371, 4.934, 5.41], [9.78, 4.975, 8.504], [2.012, 3.973, 11.011], [6.162, 5.963, 5.9], [6.855, 2.518, 6.262], [9.676, 9.382, 6.806], [8.59, 4.231, 7.679], [10.389, 1.69, 6.226], [5.796, 7.972, 9.482], [3.717, 4.89, 7.731], [0.492, 8.458, 6.56], [7.046, 8.655, 11.3], [9.264, 5.194, 9.998], [5.728, 2.478, 9.653], [10.106, 7.019, 13.381], [2.682, 8.178, 23.256], [4.578, 5.566, 15.732], [9.733, 1.896, 19.313], [2.868, 4.599, 15.555], [0.933, 1.777, 22.825], [0.933, 7.026, 22.823], [9.648, 3.402, 17.809], [6.184, 5.737, 23.192], [2.654, -0.638, 19.582], [2.682, 4.362, 21.725], [4.433, 7.025, 22.824], [0.714, 7.27, 17.392], [9.514, 4.203, 15.793], [1.016, 9.848, 17.538], [4.556, 4.59, 17.622], [9.686, 9.612, 21.724], [6.174, 1.872, 19.504], [7.889, 2.242, 17.622], [9.68, 2.927, 23.249], [4.431, 8.492, 21.436], [0.978, 0.729, 19.102], [4.365, 0.631, 19.076], [4.49, 5.964, 19.125], [9.726, 8.616, 17.86], [6.166, 3.245, 18.047], [6.144, 4.608, 19.622], [9.684, 5.738, 23.192], [2.684, 0.487, 23.198], [0.933, 3.241, 21.434], [6.171, 8.58, 17.852], [2.611, 8.53, 17.342], [7.935, 8.496, 21.432], [0.935, 0.515, 21.244], [7.936, 5.767, 21.237], [7.933, 1.775, 22.818], [9.684, 8.179, 23.249], [7.943, 0.84, 19.168], [6.18, 2.926, 23.245], [4.429, 0.513, 21.238], [6.184, 0.486, 23.188], [7.982, 6.104, 19.23], [0.984, 6.002, 19.141], [4.433, 5.764, 21.24], [7.801, -0.516, 17.618], [4.431, 1.776, 22.819], [7.932, 3.244, 21.43], [7.938, 0.516, 21.236], [9.682, 4.361, 21.723], [0.935, 5.763, 21.24], [6.183, 9.61, 21.723], [9.671, -0.637, 19.5], [2.683, 2.928, 23.251], [9.725, 7.17, 19.407], [6.182, 4.361, 21.723], [2.683, 9.61, 21.729], [9.701, 4.628, 19.551], [6.596, 8.944, 15.607], [8.011, 7.38, 17.492], [2.718, 4.712, 19.565], [6.193, 7.186, 19.38], [0.936, 8.49, 21.432], [7.934, 7.028, 22.82], [4.368, 9.592, 17.602], [2.682, 5.736, 23.195], [9.683, 0.486, 23.195], [4.43, 3.242, 21.429], [7.858, 4.738, 17.772], [6.183, 8.177, 23.248], [6.268, 4.455, 15.462], [2.637, 1.837, 19.192], [9.181, 6.018, 12.456], [0.899, 4.665, 17.646], [8.268, 1.088, 15.167], [5.046, 6.835, 14.163], [3.034, 7.47, 13.324], [7.415, 2.655, 14.041], [0.11, 0.606, 13.238], [0.682, 2.037, 17.208], [5.02, 6.984, 17.144], [9.577, 9.362, 15.905], [3.202, 3.677, 12.034], [0.972, 5.775, 15.696], [7.595, 1.248, 12.384], [2.709, 7.42, 15.656], [4.634, 1.988, 17.509], [5.779, 8.456, 14.155], [3.387, 1.238, 12.934], [6.149, -0.654, 19.531], [0.247, 0.641, 15.458], [7.965, -0.464, 15.816], [7.984, 5.752, 15.867], [2.714, 3.284, 17.578]]}, "notes_on_the_results": {"known_limit": "Where our DFT code holds a lanthanide's 4f shell in the core, it uses pslibrary's PAW files with an added f projector. That projector was set by agreement with VASP, so a repeat in VASP isn't wholly independent. "}, "run_times": ["melt and quench of 2 cells with the learned potential PET-MAD, 64 runs (164 atoms): 2,226 to 5,604 s each on 4 vCPUs (AMD EPYC, Intel Xeon).", "r²SCAN relaxation in our DFT code, 128 runs (164 atoms): 126 to 999 s each on 16 vCPUs (AMD EPYC, Intel Xeon).", "HSE06 single point in our DFT code, 4 runs (164 atoms): 630 to 1,630 s each on 16 vCPUs (AMD EPYC, Intel Xeon)."]}